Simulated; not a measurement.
{"formula": "CoGa3", "space_group": "Cmcm", "property": "magnetic moments under pressure", "method": {"name": "r²SCAN, from cells of slightly less and more volume with the shape and atoms relaxed, at 0 K", "program": "dft", "known_error": "In our tests of r²SCAN on three strongly magnetic metals, the net moment's fall with pressure was within 12% of the measured one in two of them, but three times too small in YFe₂, and in 29 crystals whose d ln m/d ln V was 1 or more, another meta-GGA found no magnetic order in half, and typically differed by a factor of two in the rest."}, "notes": ["The remaining notes are on the crystal's structure and ground state.", "r²SCAN puts the magnetic metals Cr, Fe and Co too low in energy beside many of their compounds, so one that has been made can seem unstable, most of all where that element is among its competing phases.", "r²SCAN can give a metal moments that are too large, or that the real one lacks, and can choose the wrong order."], "caution": "The crystal's structure or ground state is in some doubt; see the notes after the results.", "structure": {"cell": {"a": 3.099, "b": 8.891, "c": 8.277}, "sites": [["Co", "4c", 0, 0.2342, 0.25], ["Ga", "4c", 0, 0.9521, 0.25], ["Ga", "8f", 0, 0.3621, 0.5431]], "relaxed_in": "r²SCAN", "starting_structure": "a calculated one from the Alexandria database"}, "values": {"log_moment_slope_with_log_volume": 2.31, "hydrostatic_bulk_modulus_GPa": 107}, "ground_state": {"method": "r²SCAN", "program": "dft", "energy_above_hull_meV_per_atom": 77, "magnetic_order": "antiferromagnetic"}, "notes_on_the_results": {"notes": ["With 2% less and more volume (steps of 0.02 in ln V), and the shape and atoms relaxed, in the same magnetic order, the pressure changes by +2.25 and −2.04 GPa, which is a bulk modulus of 107 GPa. Each 1% of volume changes a by 0.51%, b by 0.14% and c by 0.35%.", "The integral of the spin density's size, which is 0.23 μB per atom, changes by −4.52% when squeezed and by +4.72% when stretched, so d ln m/d ln V is 2.31.", "The remaining notes are on the crystal's structure and ground state.", "The crystal lies 77 meV per atom above another structure of this formula, a measured one (COD 1536084) in space group P4_2/mnm."]}, "run_times": {"this_property": ["r²SCAN relaxation in a fixed cell, 8 runs (8 atoms, 768 k-points, spin-polarised): from 24 s (1 step) to 1.9 min (4 steps) on 16 vCPUs, summing to 6.5 min."]}}